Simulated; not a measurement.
{"defect": "a vacancy of N", "place": "0.9 Å into the GaN from interface 2, the N face, (000-1), of GaN under HfO₂", "stack": "HfO₂ on GaN(0001)", "series": ["the N vacancy in a stack of HfO₂ on GaN(0001), by its depth at interface 2, the N face, (000-1), of GaN under HfO₂"], "model": "The clean cell has 263 atoms and is 11.5 × 11.5 Å in the plane. It repeats 13 Å of GaN and 10 Å of amorphous HfO₂, with no vacuum. The cell is a periodic stack of 13 Å of GaN(0001), at its own r²SCAN lattice in the plane, and 10 Å of amorphous HfO₂, of about 9.7 g/cm³. The channel's two faces have 14 Ga–O, 12 N–Hf, 3 N–H and 1 Ga–H bonds. The film has just enough oxygen to close every shell. The learned potentials NEP89 and PET-MAD melted the film and cooled it over about 110 ps, with restraints that kept the faces' chosen bonds, the layers and a small dipole, and kept it from crystallising. It was chosen from several such quenches for a clean gap and a weak field in the channel, in r²SCAN. r²SCAN made and undid 12 defects in it, to let it settle, and relaxed its atoms and its period. A real interface has many local structures, and this is only one model.", "method": "Plane-wave PAW DFT in our DFT code, with waves that fade out about a cutoff of 510 eV and end at 561, the one k-point (¼, ¼, ¼) and 0.01 eV of Gaussian smearing. The meta-GGA r²SCAN and the screened hybrid HSE06 each relaxed all the atoms, at a fixed lattice. The learned potential PET-MAD, which knows no charge, relaxed 74 starts near this site and proposed 26 forms. Rough neutral single points, and then the relaxed states' orbitals, suggested which charges could be stable with the Fermi level between about -0.7 and 4.8 eV on HSE06's scale below. No charge past ±4 was tried, nor past ±2 in a cell that differs from the clean one only by an O atom or an added H. r²SCAN relaxed the likeliest forms, and some that were built by rule, with the charge +4, +3, +2, +1, 0, −1, −2, −3 or −4. In each charge that it held, it also relaxed any new form among the lowest two that another learned potential found from those forms and 32 or more distortions. That search had two rounds, whose starts and forms are counted together, repeats included. The second had more and other distortions, and handed up to twice as many forms to r²SCAN. HSE06 relaxed the lowest of them and further starts, with the charge +3, +2, +1, 0, −1, −2, −3 or −4. Each charge's lowest state was then solved again, in every functional, with a free spin and a search for lower electronic states. A charge counts only if it stays at the defect. Its periodic images are removed by this study's own solution of Komsa and Pasquarello's model, with a Gaussian charge and a fitted dipole between layers of calculated permittivity, lined up at the far atoms. As a check, HSE06 relaxed each state again in a cell of twice the area, without that search. A layer's band edges are calculated apart, in the same functional on a k-mesh, and lined up by the potential at its inner atoms. They are the bulk material's, and lack a thin layer's confinement, though a monolayer's are those of the lone sheet. A crystal's have r²SCAN's shift from spin–orbit coupling, which nothing else has, and a glass's lie in the tails of its bands. No energy has vibrations or temperature.", "known_errors": "Against 10 measured levels of dangling bonds at Si and SiC under SiO₂, HSE06 was 0.58 eV off on average (28% of the gap). That failed our check, as it did no better between like cases than predicting no change. On Si its +1/0 levels were on average 0.31 eV too low (28%), and its 0/−1 levels 0.13 eV too high (12%). On SiC those of a C adatom over a second-layer C, which may not be the measured centre, were 2.01 eV too high (62%). On the hollow site, which was tried afterwards, its +1/0 level was 0.43 eV too low (13%), and its 0/−1 level 0.92 eV too high (28%). Against 46 measured levels of main-group defects in bulk crystals, placed in the middle of such stacks' channels, HSE06 gave a value for 43, and was 0.13 eV off on average (7% of the gap). That missed our marks, but beat predicting no change between like cases. Against 24 measured levels of transition metals placed likewise, HSE06 was 0.18 eV off on average (13% of the gap). That passed our check. Against 9 measured levels in insulators, which are less surely assigned, HSE06 gave a value for 7, and was 0.54 eV off on average (8% of the insulator's calculated gap), mostly too low. That missed our marks, but beat predicting no change between like cases. Against 36 measured valence offsets at insulators, HSE06 was 0.73 eV off on average (36% of their size), mostly too low. That missed our marks, but beat predicting no change between like cases. HSE06's isotropic hyperfine couplings were a median of 22% from 9 measured ones. That missed our marks, but beat predicting no change between like cases. This stack's HSE06 barrier for holes from GaN into amorphous HfO₂, at its (0001) face, is 0.45 eV (75%) over the median of 5 laboratories' measurements, which span 1.1 eV. This stack's HSE06 barrier for holes from GaN into amorphous HfO₂, at its (000-1) face, is 0.71 eV (51%) under one laboratory's measurement. A 4×4 k-mesh moved r²SCAN's formation energies of seven defects by up to 0.03 eV (about 1%) in a stack on Si that is 12 Å wide, and a Si vacancy's by 0.18 eV (about 5%) in one of 11 Å. The search for forms had one round unless the method says two, and it can miss a lower one, above all in a glass. After one round, a harder search put some charge over 0.1 eV lower in r²SCAN in 18 of 70 random defects, by 0.55 eV on average (19% of those formation energies) and up to 1.3. After two, a third round did so in 8 of 50 others, by 0.47 eV on average (23% of those formation energies) and up to 1.0. A state with fewer than two unpaired electrons had our DFT code's light search for lower electronic states, and its standard one lowered none of 180 such states. In 139 defects, VASP's r²SCAN levels on the same structures differed by 0.02 eV on average (0.8% of the first layer's HSE06 gap).", "notes": ["In HSE06's charge +3 and +2 a neighbouring O has moved into the vacant site and left its own, which makes another defect. So a level between such a charge and another joins two different defects.", "In HSE06 these atoms have left their sites in the clean stack, by up to 2.4 Å: in charge +3 and +2, O233. The energies and levels of such a charge include that rearrangement.", "At a level outside the gap of GaN, one of the two charges would in time give its carrier to those bands. It stays at the defect here, since this thin cell's gap is wider or its own atoms hold it.", "In the cell of twice the area, the stack rearranged far from the defect in charge +3 and +2, so that gives no check."], "conventions": "Edges, levels and orbitals count from each functional's own valence edge of GaN, where that layer comes nearest to the defect. A formation energy has the Fermi level there, and exchanges atoms with N₂ molecules. Atoms keep their numbers in the clean stack. The near atoms' places count from the defect's centre, with z across the layers. Each is at its periodic image nearest that, so a bond may cross the cell's edge. An IAO charge is an atom's charge in our DFT code's intrinsic atomic orbitals. A distortion includes any shift of whole layers against each other, which so small a cell can exaggerate.", "the_site_in_the_clean_stack_in_HSE06": {"atoms": [{"atom": "N4", "bonds_angstrom": ["Ga 1.963", "Ga 1.968", "Ga 1.981", "Hf 2.170"], "bond_angles_degrees": [100.5, 104.4, 104.5, 110.6, 113.3, 123.7], "iao_charge": -0.88}], "distances_between_its_neighbours_angstrom": [3.12, 3.18, 3.25, 3.27, 3.28, 3.66]}, "band_edges_eV": {"HSE06": {"GaN": {"valence": 0.0, "conduction": 3.21}, "amorphous HfO₂": {"valence": -0.68, "conduction": 4.88}}, "HISS": {"GaN": {"valence": 0.0, "conduction": 4.06}, "amorphous HfO₂": {"valence": -0.83, "conduction": 5.53}}, "TASK": {"GaN": {"valence": 0.0, "conduction": 3.11}, "amorphous HfO₂": {"valence": -0.55, "conduction": 4.77}}, "r²SCAN": {"GaN": {"valence": 0.0, "conduction": 2.36}, "amorphous HfO₂": {"valence": -0.49, "conduction": 3.96}}, "G₀W₀ from HSE06, in the bulk crystal, on HSE06's scale, with no like correction to the defect's levels": {"known_error": "G₀W₀'s edges aren't shown to be better than the hybrids'. It has no vertex terms or vibrations, its gap of Si is 1.41 eV, or 26% over the 1.12 measured at room temperature, and a start from r²SCAN made seven crystals' gaps 6 to 15% narrower.", "GaN": {"valence": -0.8, "conduction": 3.11}}}, "lowest held charges as the Fermi level rises through the gap of GaN": {"HSE06": ["+3", "−1"], "HISS": ["+3", "−1"], "TASK": ["+3", "−1"], "r²SCAN": ["+3", "−1"]}, "charge_transition_levels": [{"charges": "+3/+2", "eV": {"HSE06": 3.08, "HISS": 3.48, "TASK": 2.65, "r²SCAN": 2.44}, "against GaN": {"in the gap": ["HSE06", "HISS", "TASK"], "over the conduction edge": ["r²SCAN"]}, "in_HSE06": {"both_charges_can_be_the_lowest": false, "mass_weighted_distortion_angstrom_root_u": 9.2, "that without the shift of the whole GaN against the rest": 7.4, "from the edges of GaN, eV": {"over_valence": 3.08, "under_conduction": 0.13}, "from the edges of amorphous HfO₂, eV": {"over_valence": 3.76, "under_conduction": 1.8}, "at the fixed atoms of charge +2": {"vertical_level_eV": 1.85, "relaxation_energy_eV": 1.23}}}, {"charges": "+3/−1", "eV": {"HSE06": 2.89, "HISS": 3.34, "TASK": 2.55, "r²SCAN": 2.28}, "against GaN": {"in the gap": ["HSE06", "HISS", "TASK", "r²SCAN"]}, "in_HSE06": {"both_charges_can_be_the_lowest": true, "note": "The two charges differ in their bonds, so the distortion and any relaxation energy include that rebonding, which may have a barrier.", "from the edges of GaN, eV": {"over_valence": 2.89, "under_conduction": 0.32}, "from the edges of amorphous HfO₂, eV": {"over_valence": 3.57, "under_conduction": 1.98}}}, {"charges": "+2/+1", "eV": {"HSE06": 2.98, "HISS": 3.44, "TASK": 2.92, "r²SCAN": 2.4}, "against GaN": {"in the gap": ["HSE06", "HISS", "TASK"], "over the conduction edge": ["r²SCAN"]}, "in_HSE06": {"both_charges_can_be_the_lowest": false, "note": "The two charges differ in their bonds, so the distortion and any relaxation energy include that rebonding, which may have a barrier.", "from the edges of GaN, eV": {"over_valence": 2.98, "under_conduction": 0.23}, "from the edges of amorphous HfO₂, eV": {"over_valence": 3.66, "under_conduction": 1.9}, "at the fixed atoms of charge +1": {"vertical_level_eV": 0.16, "relaxation_energy_eV": 2.82}}}, {"charges": "+1/0", "eV": {"HSE06": 2.87, "HISS": 3.35, "TASK": 2.34, "r²SCAN": 2.18}, "against GaN": {"in the gap": ["HSE06", "HISS", "TASK", "r²SCAN"]}, "in_HSE06": {"both_charges_can_be_the_lowest": false, "mass_weighted_distortion_angstrom_root_u": 17.8, "note": "The two charges differ in their bonds, so the distortion and any relaxation energy include that rebonding, which may have a barrier.", "from the edges of GaN, eV": {"over_valence": 2.87, "under_conduction": 0.34}, "from the edges of amorphous HfO₂, eV": {"over_valence": 3.54, "under_conduction": 2.01}, "at the fixed atoms of charge 0": {"vertical_level_eV": 1.66, "relaxation_energy_eV": 1.21}, "eV in a cell of twice the area": 3.0}}, {"charges": "0/−1", "eV": {"HSE06": 2.66, "HISS": 3.09, "TASK": 2.3, "r²SCAN": 2.08}, "against GaN": {"in the gap": ["HSE06", "HISS", "TASK", "r²SCAN"]}, "in_HSE06": {"both_charges_can_be_the_lowest": false, "mass_weighted_distortion_angstrom_root_u": 8.6, "that without the shift of the whole GaN against the rest": 7.8, "note": "The two charges differ in their bonds, so the distortion and any relaxation energy include that rebonding, which may have a barrier.", "from the edges of GaN, eV": {"over_valence": 2.66, "under_conduction": 0.55}, "from the edges of amorphous HfO₂, eV": {"over_valence": 3.34, "under_conduction": 2.22}, "at the fixed atoms of charge 0": {"vertical_level_eV": 3.39, "relaxation_energy_eV": 0.74}, "at the fixed atoms of charge −1": {"vertical_level_eV": 1.86, "relaxation_energy_eV": 0.8}, "eV in a cell of twice the area": 2.63}}, {"charges": "−1/−2", "eV": {"HSE06": 3.76, "HISS": 4.32, "TASK": 3.39, "r²SCAN": 3.1}, "against GaN": {"over the conduction edge": ["HSE06", "HISS", "TASK", "r²SCAN"]}, "in_HSE06": {"both_charges_can_be_the_lowest": false, "mass_weighted_distortion_angstrom_root_u": 8.1, "that without the shift of the whole GaN against the rest": 5.9, "note": "The two charges differ in their bonds, so the distortion and any relaxation energy include that rebonding, which may have a barrier.", "from the edges of GaN, eV": {"over_valence": 3.76, "under_conduction": -0.55}, "from the edges of amorphous HfO₂, eV": {"over_valence": 4.44, "under_conduction": 1.12}, "at the fixed atoms of charge −2": {"vertical_level_eV": 2.74, "relaxation_energy_eV": 1.02}, "eV in a cell of twice the area": 3.77}}, {"charges": "−1/−3", "eV": {"HSE06": 3.57, "HISS": 4.08, "TASK": 3.2, "r²SCAN": 2.95}, "against GaN": {"over the conduction edge": ["HSE06", "HISS", "TASK", "r²SCAN"]}, "in_HSE06": {"both_charges_can_be_the_lowest": true, "mass_weighted_distortion_angstrom_root_u": 13.9, "that without the shift of the whole GaN against the rest": 11.3, "note": "The two charges differ in their bonds, so the distortion and any relaxation energy include that rebonding, which may have a barrier.", "from the edges of GaN, eV": {"over_valence": 3.57, "under_conduction": -0.36}, "from the edges of amorphous HfO₂, eV": {"over_valence": 4.25, "under_conduction": 1.31}, "eV in a cell of twice the area": 3.58}}, {"charges": "−2/−3", "eV": {"HSE06": 3.38, "HISS": 3.84, "TASK": 3.01, "r²SCAN": 2.8}, "against GaN": {"over the conduction edge": ["HSE06", "r²SCAN"], "in the gap": ["HISS", "TASK"]}, "in_HSE06": {"both_charges_can_be_the_lowest": false, "note": "The two charges differ in their bonds, so the distortion and any relaxation energy include that rebonding, which may have a barrier.", "from the edges of GaN, eV": {"over_valence": 3.38, "under_conduction": -0.17}, "from the edges of amorphous HfO₂, eV": {"over_valence": 4.06, "under_conduction": 1.5}, "at the fixed atoms of charge −2": {"vertical_level_eV": 4.21}, "at the fixed atoms of charge −3": {"vertical_level_eV": 2.59, "relaxation_energy_eV": 0.79}, "eV in a cell of twice the area": 3.39}}], "U = E(q+1) + E(q−1) − 2E(q), in eV, by q": {"+2": {"HSE06": -0.1, "HISS": -0.04, "TASK": 0.26, "r²SCAN": -0.04}, "+1": {"HSE06": -0.11, "HISS": -0.09, "TASK": -0.58, "r²SCAN": -0.22}, "0": {"HSE06": -0.21, "HISS": -0.26, "TASK": -0.04, "r²SCAN": -0.1}, "−1": {"HSE06": 1.1, "HISS": 1.23, "TASK": 1.09, "r²SCAN": 1.02}, "−2": {"HSE06": -0.38, "HISS": -0.48, "TASK": -0.38, "r²SCAN": -0.3}}, "charge_states": [{"charge": "+3", "formation_energy_eV": {"HSE06": -5.37, "HISS": -6.33, "r²SCAN": -3.34}, "in_HSE06": {"net_spin_moment_mu_B": 0, "atoms": [{"atom": "Ga22", "bonds_angstrom": {"N37": 1.883, "N9": 1.914, "N8": 1.92, "O237": 2.037}, "bond_angles_degrees": [101.3, 104.1, 108.4, 111.6, 114.0, 116.5], "iao_charge": 0.84, "iao_charge_in_the_clean_stack": 0.78}, {"atom": "Ga18", "bonds_angstrom": {"N33": 1.888, "N13": 1.925, "N3": 1.927, "O237": 2.014}, "bond_angles_degrees": [100.8, 103.8, 106.7, 109.1, 115.2, 119.7], "iao_charge": 0.82, "iao_charge_in_the_clean_stack": 0.78}, {"atom": "Ga19", "bonds_angstrom": {"N14": 1.931, "N34": 1.956, "N5": 1.958, "O237": 2.097}, "bond_angles_degrees": [100.2, 105.4, 110.3, 112.5, 113.6, 113.8], "iao_charge": 0.89, "iao_charge_in_the_clean_stack": 0.81}, {"atom": "Hf255", "bonds_angstrom": {"O220": 2.003, "O217": 2.021, "O254": 2.032, "O233": 2.062, "O237": 2.209, "O216": 2.534}, "iao_charge": 1.55, "iao_charge_in_the_clean_stack": 1.47}, {"atom": "Hf184", "bonds_angstrom": {"O202": 2.02, "O197": 2.1, "O253": 2.144, "O218": 2.146, "O234": 2.164, "O176": 2.322, "O235": 2.347}, "iao_charge": 1.55, "iao_charge_in_the_clean_stack": 1.55}, {"atom": "O233", "bonds_angstrom": {"Hf250": 1.991, "Hf255": 2.062, "Hf214": 2.42}, "bond_angles_degrees": [90.6, 108.2, 120.7], "iao_charge": -0.76, "iao_charge_in_the_clean_stack": -0.82}, {"atom": "Hf196", "bonds_angstrom": {"O257": 2.019, "O202": 2.034, "O242": 2.05, "O205": 2.079, "O186": 2.081, "O249": 2.171}, "iao_charge": 1.52, "iao_charge_in_the_clean_stack": 1.51}, {"atom": "Hf226", "bonds_angstrom": {"O253": 2.031, "O244": 2.108, "O197": 2.149, "O182": 2.164, "O243": 2.218, "O206": 2.323, "O231": 2.324}, "iao_charge": 1.61, "iao_charge_in_the_clean_stack": 1.64}], "distances_across_the_defect_angstrom": {"Ga18–Hf255": 3.15, "Ga22–Ga19": 3.29, "Ga22–Hf255": 3.34, "Ga18–Ga19": 3.38, "Ga22–Ga18": 3.42, "Ga19–Hf255": 3.84}, "new_bonds_angstrom": {"N1–Hf250": 2.33, "N13–Hf250": 2.8, "Ga18–O237": 2.01, "Ga19–O237": 2.1, "Ga22–O237": 2.04, "O233–Hf255": 2.06}, "broken_bonds_angstrom": {"Hf184–O233": 4.46, "Hf196–O233": 3.76, "Hf226–O233": 4.54, "Hf236–O253": 3.18, "O237–Hf250": 4.22, "Hf250–O254": 3.29}, "largest_move_of_a_host_atom_angstrom": {"within 5 Å": 3.49, "beyond": 0.88}, "included_correction_for_periodic_images_eV": 0.4, "near_atoms_angstrom": {"O237": [0.07, 0.06, 0.12], "Ga18": [-0.52, -1.73, 0.83], "Hf255": [0.59, -0.65, -1.91], "Ga19": [-1.32, 1.54, 0.59], "Ga22": [1.85, 0.73, 0.85], "O217": [-0.84, 0.64, -2.54], "O220": [1.76, 0.95, -2.23], "N3": [0.78, -2.9, 0.01], "N13": [-2.18, -2.23, -0.02], "N8": [3.08, -0.53, 0.08], "N14": [-3.01, 0.89, -0.08], "N33": [-0.44, -1.62, 2.71], "N34": [-1.28, 1.44, 2.55], "Ga49": [0.0, 0.18, 3.31], "N37": [1.77, 0.68, 2.73], "N9": [2.34, 2.41, 0.07], "N5": [-0.84, 3.32, -0.08], "O233": [-0.27, -2.24, -2.91], "O254": [2.12, -1.88, -2.45], "Hf250": [-0.46, -3.75, -1.63], "O216": [0.88, -0.18, -4.39], "O206": [0.29, 3.76, -3.07], "O249": [-2.28, -4.06, -2.32], "Hf214": [1.51, -2.21, -4.54], "O231": [0.29, -5.31, -2.55], "O244": [3.07, 4.43, -2.81], "O243": [3.23, -4.6, -2.66], "O205": [-3.94, -3.29, -3.88], "O234": [0.06, -2.75, -5.93], "O242": [-2.92, 5.03, -3.06], "O253": [1.57, -4.28, -4.88], "Hf226": [1.61, 5.47, -3.91], "Hf196": [-2.61, -4.83, -4.32], "O186": [-2.44, -3.29, -5.72], "O197": [0.82, 4.91, -5.83], "Hf184": [0.28, -4.83, -6.5], "O202": [-1.41, -5.64, -5.75], "O182": [3.31, 5.43, -5.25], "O257": [-4.03, -5.58, -5.55], "O235": [-0.69, -3.58, -8.23], "O218": [1.83, -4.5, -7.95], "O176": [-0.8, 5.32, -8.29]}}, "higher_forms_without_the_electronic_search": {"r²SCAN": [{"eV_higher": 0.9, "net_spin_moment_mu_B": 0, "new_bonds_angstrom": {"N1–Hf250": 2.42, "Ga18–O217": 2.06, "Ga19–O217": 2.05, "Ga22–O217": 1.99, "O189–Hf260": 2.18, "O225–Hf263": 2.63, "Hf227–O237": 2.04}, "broken_bonds_angstrom": {"N1–Hf213": 3.14, "Hf184–O233": 3.25, "Hf188–O189": 3.42, "O217–Hf227": 3.63, "O217–Hf260": 4.34, "Hf226–O233": 3.57, "O237–Hf250": 3.23}}, {"eV_higher": 4.4, "net_spin_moment_mu_B": 0, "new_bonds_angstrom": {"Hf178–O237": 2.8}}]}}, {"charge": "+2", "formation_energy_eV": {"HSE06": -2.29, "HISS": -2.85, "r²SCAN": -0.9}, "in_HSE06": {"net_spin_moment_mu_B": 1, "atoms": [{"atom": "Ga22", "bonds_angstrom": {"N37": 1.896, "N9": 1.926, "N8": 1.929, "O237": 1.988}, "bond_angles_degrees": [103.7, 104.4, 110.1, 111.1, 113.2, 113.8], "iao_charge": 0.85, "iao_charge_in_the_clean_stack": 0.78}, {"atom": "Ga18", "bonds_angstrom": {"N3": 1.93, "N33": 1.936, "N13": 1.951, "O237": 1.999}, "bond_angles_degrees": [105.4, 106.4, 108.4, 109.8, 112.5, 114.3], "iao_charge": 0.79, "iao_charge_in_the_clean_stack": 0.78}, {"atom": "Ga19", "bonds_angstrom": {"N14": 1.942, "N5": 1.949, "N34": 1.971, "O237": 2.038}, "bond_angles_degrees": [101.7, 106.4, 108.6, 111.9, 113.4, 113.9], "iao_charge": 0.88, "iao_charge_in_the_clean_stack": 0.81}, {"atom": "Hf255", "bonds_angstrom": {"O217": 2.016, "O220": 2.061, "O254": 2.067, "O233": 2.123, "O216": 2.265, "O237": 2.404}, "iao_charge": 1.38, "iao_charge_in_the_clean_stack": 1.47}, {"atom": "Hf250", "bonds_angstrom": {"O249": 2.003, "O233": 2.025, "O231": 2.042, "N3": 2.215, "N1": 2.592, "N13": 2.725}, "iao_charge": 1.35, "iao_charge_in_the_clean_stack": 1.49}, {"atom": "Hf184", "bonds_angstrom": {"O202": 2.018, "O197": 2.091, "O234": 2.124, "O218": 2.138, "O253": 2.16, "O176": 2.278, "O235": 2.393}, "iao_charge": 1.53, "iao_charge_in_the_clean_stack": 1.55}, {"atom": "O233", "bonds_angstrom": {"Hf250": 2.025, "Hf255": 2.123, "Hf214": 2.226}, "bond_angles_degrees": [90.1, 94.4, 120.5], "iao_charge": -0.75, "iao_charge_in_the_clean_stack": -0.82}, {"atom": "Hf196", "bonds_angstrom": {"O242": 2.033, "O257": 2.044, "O202": 2.052, "O186": 2.068, "O205": 2.07, "O249": 2.157}, "iao_charge": 1.53, "iao_charge_in_the_clean_stack": 1.51}], "distances_across_the_defect_angstrom": {"Ga18–Hf255": 3.24, "Ga22–Ga19": 3.24, "Ga22–Ga18": 3.33, "Ga18–Ga19": 3.35, "Ga22–Hf255": 3.54, "Ga19–Hf255": 3.9}, "new_bonds_angstrom": {"N1–Hf250": 2.59, "N13–Hf250": 2.73, "Ga18–O237": 2.0, "Ga19–O237": 2.04, "Ga22–O237": 1.99, "O233–Hf255": 2.12}, "broken_bonds_angstrom": {"Hf184–O233": 4.19, "Hf196–O233": 3.47, "Hf226–O233": 4.39, "Hf236–O253": 2.95, "O237–Hf250": 4.02, "Hf250–O254": 2.92}, "largest_move_of_a_host_atom_angstrom": {"within 5 Å": 3.48, "beyond": 0.69}, "hirshfeld_spins": {"Hf255": 0.37, "Hf250": 0.27, "Ga18": 0.06}, "hyperfine_couplings_MHz": [{"atom": "Hf255", "isotope": "Hf-177", "isotropic": 170.4, "principal_values": [145.3, 157.2, 208.6]}, {"atom": "Hf250", "isotope": "Hf-177", "isotropic": 32.2, "principal_values": [17.1, 24.5, 55.1]}, {"atom": "Ga18", "isotope": "Ga-69", "isotropic": -36.8, "principal_values": [-45.0, -43.9, -21.6]}, {"atom": "Ga22", "isotope": "Ga-69", "isotropic": 20.3, "principal_values": [18.7, 19.1, 23.1]}], "localised_orbitals": [{"eV": 2.1, "spin": "up", "filling": 1.0, "share_on_the_near_atoms": 0.57, "largest_shares": {"Hf255": 0.31, "Hf250": 0.21, "O233": 0.07, "N3": 0.07}}, {"eV": 4.12, "spin": "down", "filling": 0.0, "share_on_the_near_atoms": 0.39, "largest_shares": {"Hf255": 0.17, "Hf250": 0.14, "Ga18": 0.04, "N3": 0.04}}], "included_correction_for_periodic_images_eV": 0.12, "near_atoms_angstrom": {"O237": [0.07, 0.08, 0.09], "Ga18": [-0.47, -1.74, 0.71], "Ga19": [-1.29, 1.51, 0.59], "Ga22": [1.83, 0.66, 0.82], "Hf255": [0.46, -0.62, -2.18], "O217": [-0.91, 0.8, -2.63], "O220": [1.72, 1.01, -2.22], "N14": [-3.01, 0.87, -0.06], "N33": [-0.43, -1.65, 2.64], "N8": [3.1, -0.58, 0.07], "N3": [0.82, -3.04, 0.12], "N13": [-2.19, -2.29, -0.03], "N34": [-1.28, 1.4, 2.55], "Ga49": [0.0, 0.13, 3.29], "N37": [1.78, 0.63, 2.72], "N9": [2.36, 2.36, 0.08], "N5": [-0.83, 3.29, -0.05], "O254": [1.99, -1.98, -2.42], "Hf250": [-0.39, -3.5, -1.68], "O233": [-0.31, -2.27, -3.28], "O216": [0.88, -0.14, -4.36], "O249": [-2.23, -3.98, -2.3], "Hf214": [1.49, -2.23, -4.59], "N1": [-1.19, -5.33, -0.02], "O231": [0.35, -5.17, -2.59], "O205": [-3.91, -3.22, -3.87], "O234": [0.09, -2.77, -6.02], "O242": [-2.89, 5.13, -3.09], "O253": [1.71, -4.25, -5.01], "Hf196": [-2.54, -4.71, -4.3], "O186": [-2.42, -3.22, -5.73], "O197": [0.82, 4.94, -5.82], "Hf184": [0.3, -4.82, -6.54], "O202": [-1.4, -5.58, -5.77], "O257": [-3.99, -5.5, -5.51], "O235": [-0.7, -3.52, -8.29], "O218": [1.83, -4.47, -8.0], "O176": [-0.81, 5.35, -8.29]}}, "higher_forms_without_the_electronic_search": {"r²SCAN": [{"eV_higher": 1.77, "net_spin_moment_mu_B": 1, "new_bonds_angstrom": {"Ga18–O237": 1.93}, "broken_bonds_angstrom": {"Hf184–O233": 3.43, "Hf226–O233": 3.89}}, {"eV_higher": 2.27, "net_spin_moment_mu_B": 1}]}}, {"charge": "+1", "formation_energy_eV": {"HSE06": 0.69, "HISS": 0.59, "r²SCAN": 1.5}, "in_HSE06": {"net_spin_moment_mu_B": 0, "atoms": [{"atom": "Ga22", "bonds_angstrom": {"N37": 1.951, "N9": 1.987, "N8": 2.014, "Ga19": 2.81}, "bond_angles_degrees": [96.8, 98.2, 98.3, 107.5, 108.8, 144.0], "iao_charge": 0.47, "iao_charge_in_the_clean_stack": 0.78}, {"atom": "Ga18", "bonds_angstrom": {"N13": 1.931, "N3": 1.944, "N33": 2.006, "O237": 2.042}, "bond_angles_degrees": [81.0, 84.1, 103.1, 108.7, 119.2, 161.9], "iao_charge": 0.81, "iao_charge_in_the_clean_stack": 0.78}, {"atom": "Ga19", "bonds_angstrom": {"N5": 1.982, "N34": 1.998, "N14": 2.013, "Ga22": 2.81}, "bond_angles_degrees": [91.9, 96.1, 103.8, 108.1, 110.9, 143.6], "iao_charge": 0.56, "iao_charge_in_the_clean_stack": 0.81}, {"atom": "Hf255", "bonds_angstrom": {"O237": 1.927, "O220": 1.991, "O216": 2.0, "O217": 2.06, "O254": 2.096}, "iao_charge": 1.45, "iao_charge_in_the_clean_stack": 1.47}, {"atom": "Hf184", "bonds_angstrom": {"O202": 1.997, "O197": 2.083, "O234": 2.109, "O218": 2.124, "O176": 2.192, "O253": 2.233, "O235": 2.506}, "iao_charge": 1.52, "iao_charge_in_the_clean_stack": 1.55}, {"atom": "O233", "bonds_angstrom": {"Hf250": 2.057, "Hf196": 2.148, "Hf214": 2.236}, "bond_angles_degrees": [101.9, 106.5, 149.8], "iao_charge": -0.8, "iao_charge_in_the_clean_stack": -0.82}, {"atom": "Hf226", "bonds_angstrom": {"O244": 2.065, "O182": 2.168, "O243": 2.168, "O253": 2.187, "O197": 2.215, "O231": 2.287, "O206": 2.347, "O262": 2.607}, "iao_charge": 1.63, "iao_charge_in_the_clean_stack": 1.64}], "distances_across_the_defect_angstrom": {"Ga22–Ga19": 2.81, "Ga18–Ga19": 3.34, "Ga22–Ga18": 3.37, "Ga22–Hf255": 3.42, "Ga18–Hf255": 3.54, "Ga19–Hf255": 3.99}, "new_bonds_angstrom": {"Ga18–O237": 2.04, "Ga19–Ga22": 2.81, "Hf226–O262": 2.61}, "broken_bonds_angstrom": {"Hf184–O233": 3.22, "Hf226–O233": 3.64}, "largest_move_of_a_host_atom_angstrom": {"within 5 Å": 1.34, "beyond": 0.91}, "localised_orbitals": [{"eV": 0.42, "spin": "both", "filling": 1.0, "share_on_the_near_atoms": 0.78, "largest_shares": {"Ga22": 0.2, "Ga19": 0.16, "N5": 0.06, "N34": 0.06}}, {"eV": 4.05, "spin": "both", "filling": 0.0, "share_on_the_near_atoms": 0.58, "largest_shares": {"Ga19": 0.11, "Hf255": 0.09, "Ga22": 0.08, "Ga18": 0.07}}], "included_correction_for_periodic_images_eV": 0.03, "near_atoms_angstrom": {"Ga22": [1.54, 0.69, 0.76], "Ga19": [-1.17, 1.44, 0.63], "Ga18": [-0.67, -1.85, 0.57], "O237": [-0.65, -1.44, -1.43], "Hf255": [0.69, -0.42, -2.37], "N8": [2.92, -0.55, -0.02], "O217": [-0.77, 0.99, -2.7], "N33": [-0.5, -1.65, 2.56], "N14": [-2.98, 0.87, -0.02], "N3": [0.76, -3.09, 0.13], "O220": [1.82, 1.22, -2.41], "N37": [1.72, 0.63, 2.7], "N34": [-1.34, 1.41, 2.62], "Ga49": [-0.05, 0.11, 3.28], "N9": [2.34, 2.38, 0.09], "N5": [-0.84, 3.29, -0.02], "N13": [-2.49, -2.33, 0.15], "O254": [1.69, -2.26, -2.55], "Hf250": [-0.07, -3.45, -1.88], "O216": [0.75, -0.42, -4.36], "O206": [0.19, 3.97, -3.1], "O233": [-0.33, -3.32, -3.92], "Hf214": [1.54, -2.4, -4.74], "O231": [0.65, -5.28, -2.35], "O262": [2.22, 3.06, -4.6], "O244": [3.16, 4.56, -2.72], "O243": [3.36, -4.49, -2.75], "Hf196": [-2.11, -4.48, -4.22], "O234": [0.28, -2.79, -6.32], "Hf226": [1.76, 5.53, -3.89], "O253": [2.07, -4.29, -5.31], "O197": [0.91, 4.94, -5.84], "O202": [-1.28, -5.6, -5.81], "Hf184": [0.38, -4.87, -6.65], "O182": [3.52, 5.47, -5.15], "O235": [-0.75, -3.5, -8.41], "O218": [1.84, -4.45, -8.12], "O176": [-0.75, 5.36, -8.32]}}, "change of HSE06's formation energy in a cell of twice the area, eV": -0.14, "higher_forms_without_the_electronic_search": {"HSE06": [{"eV_higher": 0.06, "net_spin_moment_mu_B": 0, "broken_bonds_angstrom": {"Hf184–O233": 3.0, "Hf226–O233": 3.42}}], "r²SCAN": [{"eV_higher": 0.05, "net_spin_moment_mu_B": 0, "broken_bonds_angstrom": {"Hf184–O233": 3.0, "Hf226–O233": 3.43}}, {"eV_higher": 0.28, "net_spin_moment_mu_B": 0, "new_bonds_angstrom": {"Ga18–O237": 2.13, "Ga19–O237": 1.93, "Ga22–O237": 1.9, "O233–Hf255": 2.13}, "broken_bonds_angstrom": {"Hf184–O233": 4.24, "Hf196–O233": 3.44, "Hf226–O233": 4.5, "O237–Hf250": 4.17}}]}}, {"charge": "0", "formation_energy_eV": {"HSE06": 3.56, "HISS": 3.93, "r²SCAN": 3.68}, "in_HSE06": {"net_spin_moment_mu_B": 1, "atoms": [{"atom": "Ga22", "bonds_angstrom": {"N37": 1.933, "N9": 1.997, "N8": 2.013, "Ga19": 2.81, "Hf255": 3.142}, "iao_charge": 0.47, "iao_charge_in_the_clean_stack": 0.78}, {"atom": "Ga18", "bonds_angstrom": {"N13": 1.954, "N3": 1.978, "N33": 1.989, "Hf255": 2.877}, "bond_angles_degrees": [70.2, 102.4, 108.6, 109.4, 112.7, 142.2], "iao_charge": 0.47, "iao_charge_in_the_clean_stack": 0.78}, {"atom": "Ga19", "bonds_angstrom": {"N5": 1.971, "N34": 2.0, "N14": 2.005, "Ga22": 2.81}, "bond_angles_degrees": [90.3, 95.5, 103.2, 109.5, 111.3, 144.3], "iao_charge": 0.61, "iao_charge_in_the_clean_stack": 0.81}, {"atom": "Hf255", "bonds_angstrom": {"O237": 1.952, "O220": 2.031, "O217": 2.039, "O254": 2.16, "O216": 2.779, "Ga18": 2.877, "Ga22": 3.142}, "iao_charge": 1.37, "iao_charge_in_the_clean_stack": 1.47}, {"atom": "Hf178", "bonds_angstrom": {"O248": 1.948, "O240": 2.034, "O199": 2.061, "O205": 2.089, "O225": 2.206, "O171": 2.487}, "iao_charge": 1.52, "iao_charge_in_the_clean_stack": 1.51}, {"atom": "O186", "bonds_angstrom": {"Hf185": 2.007, "Hf196": 2.081, "Hf181": 2.166, "Hf184": 2.811}, "bond_angles_degrees": [80.9, 85.1, 98.2, 107.9, 139.2, 152.3], "iao_charge": -0.75, "iao_charge_in_the_clean_stack": -0.75}, {"atom": "O240", "bonds_angstrom": {"Hf178": 2.034, "Hf227": 2.173, "Hf174": 2.257}, "bond_angles_degrees": [101.1, 108.3, 146.9], "iao_charge": -0.81, "iao_charge_in_the_clean_stack": -0.82}, {"atom": "Hf263", "bonds_angstrom": {"O258": 2.025, "O248": 2.044, "O183": 2.063, "O251": 2.076, "O256": 2.085, "O191": 2.249}, "iao_charge": 1.54, "iao_charge_in_the_clean_stack": 1.54}], "distances_across_the_defect_angstrom": {"Ga22–Ga19": 2.81, "Ga18–Hf255": 2.88, "Ga22–Hf255": 3.14, "Ga18–Ga19": 3.26, "Ga22–Ga18": 3.3, "Ga19–Hf255": 3.69}, "new_bonds_angstrom": {"Ga19–Ga22": 2.81}, "broken_bonds_angstrom": {"Hf178–O186": 2.9, "O240–Hf263": 3.2}, "largest_move_of_a_host_atom_angstrom": {"within 5 Å": 0.36, "beyond": 0.4}, "hirshfeld_spins": {"Ga18": 0.2, "Hf255": 0.2, "Ga22": 0.11, "Ga19": 0.08}, "hyperfine_couplings_MHz": [{"atom": "Ga18", "isotope": "Ga-69", "isotropic": 1056.4, "principal_values": [994.4, 999.1, 1175.8]}, {"atom": "Ga22", "isotope": "Ga-69", "isotropic": 709.9, "principal_values": [678.8, 683.7, 767.3]}, {"atom": "Ga19", "isotope": "Ga-69", "isotropic": 298.8, "principal_values": [279.5, 282.1, 334.8]}, {"atom": "Hf255", "isotope": "Hf-177", "isotropic": 197.9, "principal_values": [187.8, 191.0, 214.8]}], "localised_orbitals": [{"eV": -0.05, "spin": "up", "filling": 1.0, "share_on_the_near_atoms": 0.64, "largest_shares": {"N13": 0.09, "Ga22": 0.09, "Ga19": 0.07, "Ga18": 0.06}}, {"eV": 0.21, "spin": "down", "filling": 1.0, "share_on_the_near_atoms": 0.74, "largest_shares": {"Ga22": 0.14, "Ga19": 0.11, "Ga18": 0.07, "N13": 0.06}}, {"eV": 1.91, "spin": "up", "filling": 1.0, "share_on_the_near_atoms": 0.84, "largest_shares": {"Ga18": 0.19, "Hf255": 0.14, "Ga22": 0.13, "Ga19": 0.09}}, {"eV": 3.19, "spin": "down", "filling": 0.0, "share_on_the_near_atoms": 0.79, "largest_shares": {"Ga18": 0.21, "Hf255": 0.13, "Ga22": 0.11, "Ga19": 0.07}}, {"eV": 3.93, "spin": "up", "filling": 0.0, "share_on_the_near_atoms": 0.36, "largest_shares": {"Ga19": 0.07, "Hf255": 0.07, "Ga22": 0.05, "N8": 0.03}}, {"eV": 4.06, "spin": "up", "filling": 0.0, "share_on_the_near_atoms": 0.4, "largest_shares": {"Hf255": 0.08, "Ga19": 0.07, "Ga22": 0.06, "N8": 0.04}}], "included_correction_for_periodic_images_eV": 0.0, "near_atoms_angstrom": {"Ga22": [1.54, 0.78, 0.82], "Ga18": [-0.63, -1.72, 0.61], "Hf255": [0.56, -0.68, -1.79], "Ga19": [-1.18, 1.49, 0.64], "O217": [-0.72, 0.8, -2.36], "N8": [2.9, -0.51, 0.07], "O220": [1.82, 0.82, -2.33], "N3": [0.73, -2.99, -0.06], "N33": [-0.49, -1.63, 2.6], "N14": [-2.98, 0.89, 0.02], "N34": [-1.33, 1.44, 2.63], "Ga49": [-0.05, 0.14, 3.3], "N13": [-2.4, -2.27, 0.0], "N37": [1.73, 0.68, 2.74], "N9": [2.34, 2.44, 0.07], "O237": [-0.63, -1.89, -2.75], "N5": [-0.84, 3.33, 0.0], "Hf227": [-2.75, 0.85, -2.16], "O254": [1.83, -2.28, -2.52], "O225": [-3.52, -1.06, -2.44], "O216": [0.89, -0.21, -4.51], "O251": [4.62, -0.47, -2.21], "O240": [-2.84, 0.76, -4.33], "O183": [4.15, 2.02, -2.98], "O258": [-4.62, 1.65, -2.6], "Hf178": [-3.26, -1.21, -4.62], "O205": [-3.54, -3.17, -3.97], "O171": [-1.42, -0.36, -6.06], "Hf263": [5.5, 0.65, -3.72], "Hf196": [-2.16, -4.74, -4.35], "Hf174": [-2.15, 1.63, -6.29], "O248": [-5.2, -0.99, -4.65], "O256": [4.61, 0.55, -5.6], "O186": [-2.21, -3.52, -6.03], "Hf185": [-1.48, -2.04, -7.17], "O199": [-3.63, -1.72, -6.59], "O191": [-5.54, 2.57, -4.8], "Hf184": [0.29, -4.74, -6.44], "Hf181": [-4.29, -3.81, -6.57]}}, "change of HSE06's formation energy in a cell of twice the area, eV": -0.01}, {"charge": "−1", "formation_energy_eV": {"HSE06": 6.21, "HISS": 7.02, "r²SCAN": 5.76}, "in_HSE06": {"net_spin_moment_mu_B": 0, "atoms": [{"atom": "Ga22", "bonds_angstrom": {"N37": 1.957, "N9": 2.009, "N8": 2.042, "Ga19": 2.678, "Hf255": 3.326}, "iao_charge": 0.46, "iao_charge_in_the_clean_stack": 0.78}, {"atom": "Ga18", "bonds_angstrom": {"N13": 1.996, "N3": 2.02, "N33": 2.178, "Hf255": 2.855}, "bond_angles_degrees": [84.7, 98.2, 102.9, 109.3, 111.4, 144.1], "iao_charge": 0.27, "iao_charge_in_the_clean_stack": 0.78}, {"atom": "Ga19", "bonds_angstrom": {"N5": 1.985, "N34": 2.021, "N14": 2.063, "Ga22": 2.678}, "bond_angles_degrees": [93.0, 98.5, 100.3, 106.3, 111.1, 145.1], "iao_charge": 0.55, "iao_charge_in_the_clean_stack": 0.81}, {"atom": "Hf255", "bonds_angstrom": {"O217": 1.99, "O237": 2.005, "O220": 2.023, "O254": 2.196, "O216": 2.486, "Ga18": 2.855, "Ga22": 3.326}, "iao_charge": 1.34, "iao_charge_in_the_clean_stack": 1.47}, {"atom": "Hf178", "bonds_angstrom": {"O248": 1.948, "O240": 2.02, "O199": 2.061, "O205": 2.104, "O225": 2.176, "O171": 2.533}, "iao_charge": 1.5, "iao_charge_in_the_clean_stack": 1.51}, {"atom": "O186", "bonds_angstrom": {"Hf185": 2.006, "Hf196": 2.079, "Hf181": 2.163, "Hf184": 2.821}, "bond_angles_degrees": [80.0, 85.5, 99.5, 108.5, 139.8, 149.9], "iao_charge": -0.76, "iao_charge_in_the_clean_stack": -0.75}, {"atom": "O240", "bonds_angstrom": {"Hf178": 2.02, "Hf174": 2.237, "Hf227": 2.237}, "bond_angles_degrees": [100.3, 110.0, 143.4], "iao_charge": -0.81, "iao_charge_in_the_clean_stack": -0.82}, {"atom": "Hf263", "bonds_angstrom": {"O258": 2.037, "O248": 2.05, "O183": 2.058, "O251": 2.075, "O256": 2.085, "O191": 2.24}, "iao_charge": 1.53, "iao_charge_in_the_clean_stack": 1.54}], "distances_across_the_defect_angstrom": {"Ga22–Ga19": 2.68, "Ga18–Hf255": 2.85, "Ga18–Ga19": 3.22, "Ga22–Ga18": 3.25, "Ga22–Hf255": 3.33, "Ga19–Hf255": 3.73}, "new_bonds_angstrom": {"Ga19–Ga22": 2.68, "Hf214–O237": 2.37}, "broken_bonds_angstrom": {"Hf178–O186": 2.94, "O240–Hf263": 3.09}, "largest_move_of_a_host_atom_angstrom": {"within 5 Å": 0.73, "beyond": 0.34}, "localised_orbitals": [{"eV": 0.25, "spin": "both", "filling": 1.0, "share_on_the_near_atoms": 0.66, "largest_shares": {"Ga22": 0.1, "Ga19": 0.09, "N13": 0.07, "Ga18": 0.07}}, {"eV": 2.1, "spin": "both", "filling": 1.0, "share_on_the_near_atoms": 0.82, "largest_shares": {"Ga18": 0.21, "Hf255": 0.14, "Ga22": 0.1, "N3": 0.08}}, {"eV": 4.31, "spin": "both", "filling": 0.0, "share_on_the_near_atoms": 0.6, "largest_shares": {"Hf255": 0.16, "Ga19": 0.08, "Ga22": 0.08, "N8": 0.07}}, {"eV": 4.47, "spin": "both", "filling": 0.0, "share_on_the_near_atoms": 0.45, "largest_shares": {"Hf255": 0.19, "Hf250": 0.12, "Ga18": 0.05, "O254": 0.04}}], "included_correction_for_periodic_images_eV": 0.05, "near_atoms_angstrom": {"Ga18": [-0.58, -1.7, 0.32], "Ga22": [1.49, 0.76, 0.8], "Ga19": [-1.09, 1.46, 0.64], "Hf255": [0.48, -0.57, -2.08], "O217": [-0.83, 0.87, -2.53], "N8": [2.89, -0.53, 0.07], "N33": [-0.48, -1.65, 2.49], "O220": [1.75, 0.99, -2.28], "N14": [-2.97, 0.87, 0.02], "N3": [0.77, -3.17, 0.0], "Ga49": [-0.05, 0.1, 3.26], "N34": [-1.34, 1.41, 2.64], "N37": [1.74, 0.65, 2.74], "N9": [2.36, 2.42, 0.1], "N13": [-2.44, -2.34, -0.02], "N5": [-0.85, 3.31, -0.01], "Hf227": [-2.81, 0.92, -2.13], "O254": [1.85, -2.24, -2.42], "O237": [-0.37, -1.96, -3.24], "O225": [-3.43, -1.06, -2.42], "O216": [0.98, -0.09, -4.46], "O251": [4.62, -0.44, -2.22], "O240": [-2.96, 0.79, -4.36], "O183": [4.12, 2.04, -2.98], "O258": [-4.65, 1.71, -2.56], "Hf178": [-3.29, -1.19, -4.59], "O205": [-3.52, -3.18, -3.95], "O171": [-1.4, -0.33, -6.03], "Hf263": [5.5, 0.7, -3.72], "Hf196": [-2.09, -4.7, -4.33], "Hf174": [-2.18, 1.66, -6.27], "O248": [-5.23, -1.0, -4.59], "O256": [4.62, 0.57, -5.61], "O186": [-2.2, -3.5, -6.03], "Hf185": [-1.48, -2.0, -7.15], "O199": [-3.62, -1.69, -6.56], "O191": [-5.55, 2.62, -4.79], "Hf184": [0.3, -4.73, -6.46], "Hf181": [-4.29, -3.79, -6.53]}}, "change of HSE06's formation energy in a cell of twice the area, eV": -0.04, "higher_forms_without_the_electronic_search": {"r²SCAN": [{"eV_higher": 1.07, "net_spin_moment_mu_B": 0, "new_bonds_angstrom": {"N8–Hf255": 2.12, "Ga22–Ga26": 2.55}, "broken_bonds_angstrom": {"N8–Ga26": 3.17, "Hf178–O186": 2.92, "O240–Hf263": 3.08}}]}}, {"charge": "−2", "formation_energy_eV": {"HSE06": 9.97, "HISS": 11.34, "r²SCAN": 8.86}, "in_HSE06": {"net_spin_moment_mu_B": 1, "atoms": [{"atom": "Ga22", "bonds_angstrom": {"N37": 1.978, "N9": 2.031, "N8": 2.071, "Ga19": 2.804, "Hf255": 3.045}, "iao_charge": 0.39, "iao_charge_in_the_clean_stack": 0.78}, {"atom": "Ga18", "bonds_angstrom": {"N13": 2.028, "N3": 2.036, "N33": 2.136, "Hf255": 2.77}, "bond_angles_degrees": [90.8, 98.3, 103.1, 107.1, 110.8, 142.8], "iao_charge": 0.27, "iao_charge_in_the_clean_stack": 0.78}, {"atom": "Ga19", "bonds_angstrom": {"N5": 2.008, "N14": 2.063, "N34": 2.078, "Ga22": 2.804, "Hf255": 3.303}, "iao_charge": 0.45, "iao_charge_in_the_clean_stack": 0.81}, {"atom": "Hf255", "bonds_angstrom": {"O217": 2.013, "O220": 2.035, "O237": 2.036, "O254": 2.398, "O216": 2.763, "Ga18": 2.77, "Ga22": 3.045, "Ga19": 3.303}, "iao_charge": 1.18, "iao_charge_in_the_clean_stack": 1.47}, {"atom": "Hf178", "bonds_angstrom": {"O248": 1.949, "O240": 2.014, "O199": 2.065, "O205": 2.104, "O225": 2.171, "O171": 2.531}, "iao_charge": 1.5, "iao_charge_in_the_clean_stack": 1.51}, {"atom": "O186", "bonds_angstrom": {"Hf185": 2.004, "Hf196": 2.084, "Hf181": 2.167}, "bond_angles_degrees": [100.0, 109.1, 149.2], "iao_charge": -0.76, "iao_charge_in_the_clean_stack": -0.75}], "distances_across_the_defect_angstrom": {"Ga18–Hf255": 2.77, "Ga22–Ga19": 2.8, "Ga22–Hf255": 3.05, "Ga18–Ga19": 3.15, "Ga22–Ga18": 3.15, "Ga19–Hf255": 3.3}, "new_bonds_angstrom": {"Ga19–Ga22": 2.8, "Ga19–Hf255": 3.3, "Hf214–O237": 2.34}, "broken_bonds_angstrom": {"Hf178–O186": 2.9}, "largest_move_of_a_host_atom_angstrom": {"within 5 Å": 0.66, "beyond": 0.24}, "hirshfeld_spins": {"Hf255": 0.27, "Ga19": 0.13, "Ga22": 0.11, "N14": 0.07}, "hyperfine_couplings_MHz": [{"atom": "Ga19", "isotope": "Ga-69", "isotropic": 910.8, "principal_values": [877.4, 885.5, 969.5]}, {"atom": "Ga22", "isotope": "Ga-69", "isotropic": 794.0, "principal_values": [764.1, 776.3, 841.5]}, {"atom": "Ga18", "isotope": "Ga-69", "isotropic": -107.7, "principal_values": [-117.1, -114.8, -91.0]}, {"atom": "N14", "isotope": "N-14", "isotropic": 37.0, "principal_values": [34.0, 34.1, 43.0]}], "localised_orbitals": [{"eV": 0.43, "spin": "down", "filling": 1.0, "share_on_the_near_atoms": 0.66, "largest_shares": {"Ga22": 0.09, "N13": 0.09, "Ga19": 0.09, "Ga18": 0.07}}, {"eV": 2.38, "spin": "up", "filling": 1.0, "share_on_the_near_atoms": 0.82, "largest_shares": {"Ga18": 0.21, "Hf255": 0.16, "Ga22": 0.1, "N13": 0.08}}, {"eV": 2.48, "spin": "down", "filling": 1.0, "share_on_the_near_atoms": 0.82, "largest_shares": {"Ga18": 0.21, "Hf255": 0.16, "Ga22": 0.1, "N3": 0.08}}, {"eV": 2.98, "spin": "up", "filling": 1.0, "share_on_the_near_atoms": 0.82, "largest_shares": {"Hf255": 0.21, "Ga19": 0.14, "Ga22": 0.11, "N14": 0.07}}, {"eV": 4.15, "spin": "down", "filling": 0.0, "share_on_the_near_atoms": 0.46, "largest_shares": {"Hf255": 0.1, "Ga19": 0.09, "Ga22": 0.07, "N14": 0.04}}, {"eV": 4.63, "spin": "up", "filling": 0.0, "share_on_the_near_atoms": 0.5, "largest_shares": {"Hf255": 0.19, "Hf250": 0.12, "Ga19": 0.06, "Ga22": 0.04}}, {"eV": 4.8, "spin": "down", "filling": 0.0, "share_on_the_near_atoms": 0.36, "largest_shares": {"Hf255": 0.11, "Hf250": 0.11, "Ga18": 0.05, "Ga19": 0.04}}], "included_correction_for_periodic_images_eV": 0.21, "near_atoms_angstrom": {"Ga22": [1.55, 0.58, 0.72], "Ga19": [-1.14, 1.35, 0.5], "Ga18": [-0.56, -1.75, 0.38], "Hf255": [0.32, -0.41, -1.88], "O217": [-0.89, 0.97, -2.72], "O220": [1.72, 1.02, -2.26], "N33": [-0.48, -1.71, 2.51], "N8": [3.06, -0.66, 0.02], "N34": [-1.32, 1.34, 2.57], "N14": [-3.08, 0.85, 0.02], "Ga49": [-0.04, 0.05, 3.23], "N37": [1.75, 0.58, 2.69], "N9": [2.36, 2.33, 0.11], "N3": [0.79, -3.24, 0.06], "N5": [-0.85, 3.26, -0.03], "N13": [-2.44, -2.39, 0.0], "O237": [-0.36, -1.84, -3.17], "O254": [1.85, -2.2, -2.36], "O225": [-3.44, -1.02, -2.42], "O216": [1.0, 0.0, -4.53], "O240": [-3.13, 0.83, -4.38], "Hf178": [-3.32, -1.16, -4.58], "O205": [-3.54, -3.15, -3.94], "O171": [-1.43, -0.27, -6.01], "Hf196": [-2.07, -4.63, -4.3], "O248": [-5.26, -1.01, -4.6], "O186": [-2.21, -3.44, -6.0], "Hf185": [-1.48, -1.95, -7.13], "O199": [-3.64, -1.65, -6.57], "Hf181": [-4.3, -3.75, -6.51]}}, "change of HSE06's formation energy in a cell of twice the area, eV": -0.03}, {"charge": "−3", "formation_energy_eV": {"HSE06": 13.35, "HISS": 15.18, "r²SCAN": 11.66}, "in_HSE06": {"net_spin_moment_mu_B": 0, "atoms": [{"atom": "Ga22", "bonds_angstrom": {"N37": 1.994, "N9": 2.059, "N8": 2.099, "Hf255": 2.86}, "bond_angles_degrees": [85.8, 97.0, 99.3, 103.3, 106.4, 152.6], "iao_charge": 0.33, "iao_charge_in_the_clean_stack": 0.78}, {"atom": "Ga18", "bonds_angstrom": {"N3": 2.045, "N13": 2.063, "N33": 2.096, "Hf255": 2.737}, "bond_angles_degrees": [95.5, 99.0, 104.0, 104.5, 109.3, 141.4], "iao_charge": 0.28, "iao_charge_in_the_clean_stack": 0.78}, {"atom": "Ga19", "bonds_angstrom": {"N5": 2.058, "N14": 2.075, "N34": 2.172, "Hf255": 2.871}, "bond_angles_degrees": [95.5, 100.4, 104.8, 106.6, 109.9, 137.9], "iao_charge": 0.32, "iao_charge_in_the_clean_stack": 0.81}, {"atom": "Hf255", "bonds_angstrom": {"O217": 2.019, "O220": 2.029, "O237": 2.055, "Ga18": 2.737, "Ga22": 2.86, "Ga19": 2.871}, "iao_charge": 1.06, "iao_charge_in_the_clean_stack": 1.47}, {"atom": "Hf178", "bonds_angstrom": {"O248": 1.953, "O240": 2.009, "O199": 2.072, "O205": 2.111, "O225": 2.162, "O171": 2.384}, "iao_charge": 1.49, "iao_charge_in_the_clean_stack": 1.51}, {"atom": "O186", "bonds_angstrom": {"Hf185": 1.994, "Hf196": 2.096, "Hf181": 2.188, "Hf184": 2.719}, "bond_angles_degrees": [80.5, 86.9, 98.3, 108.9, 144.2, 147.8], "iao_charge": -0.76, "iao_charge_in_the_clean_stack": -0.75}, {"atom": "O216", "bonds_angstrom": {"Hf192": 2.018, "Hf214": 2.071, "Hf260": 2.146}, "bond_angles_degrees": [101.1, 103.0, 155.9], "iao_charge": -0.75, "iao_charge_in_the_clean_stack": -0.8}, {"atom": "O254", "bonds_angstrom": {"Hf215": 2.055, "Hf250": 2.117, "Hf214": 2.194}, "bond_angles_degrees": [98.7, 103.5, 149.2], "iao_charge": -0.78, "iao_charge_in_the_clean_stack": -0.82}], "distances_across_the_defect_angstrom": {"Ga18–Hf255": 2.74, "Ga22–Hf255": 2.86, "Ga19–Hf255": 2.87, "Ga22–Ga19": 2.89, "Ga22–Ga18": 3.08, "Ga18–Ga19": 3.09}, "new_bonds_angstrom": {"Ga19–Hf255": 2.87, "Hf184–O186": 2.72, "Hf214–O237": 2.33}, "broken_bonds_angstrom": {"Hf178–O186": 3.03, "O216–Hf255": 3.05, "O254–Hf255": 3.0}, "largest_move_of_a_host_atom_angstrom": {"within 5 Å": 0.68, "beyond": 0.31}, "localised_orbitals": [{"eV": 0.56, "spin": "both", "filling": 1.0, "share_on_the_near_atoms": 0.63, "largest_shares": {"N13": 0.09, "N9": 0.08, "Ga19": 0.07, "Ga22": 0.07}}, {"eV": 2.67, "spin": "both", "filling": 1.0, "share_on_the_near_atoms": 0.84, "largest_shares": {"Hf255": 0.18, "Ga18": 0.18, "Ga19": 0.13, "N3": 0.08}}, {"eV": 2.81, "spin": "both", "filling": 1.0, "share_on_the_near_atoms": 0.81, "largest_shares": {"Ga22": 0.18, "Hf255": 0.18, "Ga19": 0.08, "Ga18": 0.08}}, {"eV": 4.98, "spin": "both", "filling": 0.0, "share_on_the_near_atoms": 0.39, "largest_shares": {"Hf255": 0.1, "Hf227": 0.06, "Ga19": 0.06, "Ga22": 0.04}}], "included_correction_for_periodic_images_eV": 0.49, "near_atoms_angstrom": {"Hf255": [0.15, -0.2, -1.69], "Ga22": [1.55, 0.51, 0.71], "Ga19": [-1.22, 1.28, 0.35], "Ga18": [-0.55, -1.73, 0.46], "O220": [1.68, 1.01, -2.26], "N33": [-0.49, -1.75, 2.56], "N34": [-1.33, 1.31, 2.52], "N8": [3.09, -0.71, -0.02], "O217": [-0.95, 0.98, -2.9], "Ga49": [-0.05, 0.03, 3.21], "N37": [1.75, 0.55, 2.69], "N9": [2.35, 2.31, 0.11], "N3": [0.79, -3.23, 0.09], "N14": [-3.23, 0.85, 0.06], "N5": [-0.87, 3.27, -0.03], "N13": [-2.45, -2.39, 0.0], "O237": [-0.23, -1.72, -3.01], "Hf250": [0.15, -3.45, -1.95], "O254": [1.96, -2.47, -2.43], "O225": [-3.39, -0.99, -2.44], "Hf260": [0.67, 2.0, -3.81], "O216": [1.05, 0.05, -4.6], "Hf214": [1.53, -1.97, -4.52], "Hf215": [4.02, -2.41, -2.34], "O240": [-3.31, 0.9, -4.37], "Hf178": [-3.31, -1.1, -4.59], "O171": [-1.52, -0.27, -5.93], "O205": [-3.5, -3.11, -3.99], "Hf196": [-2.06, -4.62, -4.29], "Hf192": [0.87, 0.32, -6.59], "O248": [-5.26, -1.01, -4.61], "O186": [-2.15, -3.49, -6.05], "Hf185": [-1.46, -1.94, -7.1], "O199": [-3.62, -1.68, -6.56], "Hf184": [0.31, -4.6, -6.36], "Hf181": [-4.28, -3.75, -6.48]}}, "change of HSE06's formation energy in a cell of twice the area, eV": -0.02}], "to_add_to_HSE06's_formation_energies_eV": {"with N from GaN that is in equilibrium with the element Ga": -1.12}, "charges_tried_and_not_held": {"HSE06": {"−4": "an electron lay in the stack's own empty states, wholly or in part"}, "r²SCAN": {"+4": "a hole lay in the stack's own filled states, wholly or in part", "−4": "an electron lay in the stack's own empty states, wholly or in part"}}, "agreement_of_the_functionals": {"formation_energies_of_one_sign": "7 of 7"}, "run_times": ["r²SCAN relaxation in our DFT code, 48 runs (262 to 263 atoms): 161 to 3,231 s each on 16 vCPUs (AMD EPYC, Intel Xeon, Intel Xeon 6975P-C).", "search of the defect's forms with the learned potential PET-MAD, 2 runs (262 atoms): 422 to 583 s each on 16 vCPUs (AMD EPYC).", "r²SCAN single point with a search for lower states in our DFT code, 8 runs (262 to 263 atoms): 182 to 1,021 s each on 32 vCPUs (AMD EPYC, AMD EPYC 9755, Intel Xeon).", "r²SCAN rough single points on the proposed forms in our DFT code, 4 runs (262 atoms): 79 to 397 s each on 16 vCPUs (AMD EPYC, Intel Xeon).", "relaxations with a learned potential, and not DFT, 14 runs (262 atoms): 8 to 21 s each on one shared H100.", "HSE06 relaxation in our DFT code, 2 runs (263 to 526 atoms): 33 to 49 s each on one H200.", "HSE06 single point with a search for lower states in our DFT code, 8 runs (262 to 263 atoms): 1,140 to 3,520 s each on 32 vCPUs (AMD EPYC, Intel Xeon).", "HSE06 relaxation in our DFT code, 10 runs (262 atoms): 333 to 1,488 s each on 32 vCPUs (AMD EPYC, Intel Xeon).", "HISS single point with a search for lower states in our DFT code, 7 runs (262 atoms): 75 to 114 s each on one H100.", "HISS single point with a search for lower states in our DFT code (263 atoms): 1,463 s on 32 vCPUs (AMD EPYC).", "TASK single point with a search for lower states in our DFT code, 7 runs (262 atoms): 18 to 32 s each on one H100.", "TASK single point with a search for lower states in our DFT code (263 atoms): 170 s on 32 vCPUs (AMD EPYC).", "HSE06 single point with a search for lower states in our DFT code, 8 runs (262 atoms): 61 to 170 s each on one H100.", "r²SCAN relaxation in our DFT code (263 atoms): 20 s on one H100.", "HSE06 relaxation in our DFT code, 7 runs (525 atoms): 65 to 217 s each on one H100."]}